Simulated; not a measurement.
{"formula": "AlTaO4", "space_group": "Pbcn", "property": "a calculation that gave no result", "of": {"calculation": "a search for hops in a learned potential", "settings": {"ion": "Al", "by": "interstitial"}}, "method": {"name": "a search for hops in a learned potential, for the crystal as relaxed in r²SCAN", "program": "UPET 0.3.1, and the DFT code"}, "notes": ["The remaining notes are on the crystal's structure and ground state.", "In a wide-gap oxide of Ti, V, Nb, Ta, Mo or W, the gap in r²SCAN is typically 0 to 15% below the measured edge of absorption, by our tests."], "structure": {"cell": {"a": 4.473, "b": 11.286, "c": 4.759}, "sites": [["Al", "4c", 0, 0.0651, 0.25], ["Ta", "4c", 0, 0.3319, 0.25], ["O", "8d", 0.2261, 0.1873, 0.081], ["O", "8d", 0.2329, 0.0573, 0.5771]], "relaxed_in": "r²SCAN", "starting_structure": "a measured one from the Crystallography Open Database"}, "ground_state": {"method": "r²SCAN", "program": "dft", "energy_above_hull_meV_per_atom": 0, "magnetic_order": "none"}, "notes_on_the_results": {"notes": ["No barrier is given for interstitial Al, since the search in the learned potential failed to reach the saddle of a hop that may decide the barrier, and a second search, in PET-OMat, gave no sound path either. So DFT had no sound path to calculate. The search ran in the learned potential PET-MAD, in a supercell of 96 atoms that repeats every 9.5 Å, with the crystal's lattice held. The interstitial and its saddles were then relaxed again in a cell of 288 atoms (14.8 Å), whose energies are given. The potential has no notion of charge. The interstitial can rest in several forms. Form A is at (0.00, 0.57, 0.25), with 6 O at 1.86 to 1.89 Å and 2 Al at 2.47 Å. Form B, which is 0.11 eV higher, is at (0.00, 0.20, 0.75), with 6 O at 1.83 to 1.92 Å and 4 Ta at 2.60 to 2.97 Å. Form C, which is 0.33 eV higher, is a pair of Al atoms 3.94 Å apart that share one Al site. Energies are counted from the interstitial's lowest form. The interstitial's lowest hops are one from form A to form C, of 1.97 Å along a, with its saddle at 1.21 eV; one from form A to form C, in which 3 atoms move together, by 2.50, 2.24 and 1.97 Å, at 1.21 eV; one from form A to form B, of 2.61 Å along b, at 2.02 eV; one from form A to form B, in which 2 atoms move together, by 3.45 and 2.24 Å, at 2.02 eV; one from form B to form C, in which 2 atoms move together, by 2.63 and 1.97 Å, at 2.04 eV. Of 49 candidate hops, 32 were followed to a saddle. As the potential relaxes them, without DFT, the hops that it followed to a saddle cross the crystal along a at 1.21 eV, which is at best an upper limit. That figure doesn't count as a value. Halfway along, and roughly relaxed by the potential in the smaller cell, one hop whose saddle wasn't reached lies at 0.40 eV. The search broke down there, so that is no result. Its band had its highest image at 10.56 eV when given up, which is no result either. The search was then repeated with PET-OMat as the potential. As the potential relaxes them, without DFT, the hops that it followed to a saddle cross the crystal along a at 1.23 eV, which is at best an upper limit. That figure doesn't count as a value. Halfway along, and roughly relaxed by the potential in the smaller cell, one hop whose saddle wasn't reached lies at 0.59 eV. The search broke down there, so that is no result. Its band had its highest image at 10.24 eV when given up, which is no result either. Every barrier, place, length and energy here, but the perfect crystal's, comes from structures that the learned potential relaxed and DFT didn't. Fixed settings of the search for hops, unless a run says otherwise: BFGS relaxes the defect's forms to 0.015 eV/Å or for 150 steps, whichever comes first. A band starts with 5 to 9 images between its ends, and has springs of 1 eV/Å² and the improved tangent. FIRE moves it to 0.3 eV/Å or for 25 steps, and then, with its top image climbing and looser limits for the others, to 0.04 eV/Å or for 80 steps. A band that passes a resting place is split there. A top image that hasn't settled is then moved on its own, by BFGS. A hop is given up if its ends relax to other places, if over 0.12 eV/Å is left on its top image, or if an atom jumps over 2.2 Å between images. In a larger cell BFGS relaxes each form and saddle to 0.01 eV/Å or for 110 steps, with a saddle kept from moving along its band. Any band still running 120 minutes into the search is stopped, and so is any relaxation at 180 minutes. Within one search, any second potential only recalculates the energies, with no atom moved, and its figures aren't given here.", "In hindsight, the atoms don't move in step in the hops whose moves are 2.50, 2.24 and 1.97 Å; and 3.45 and 2.24 Å; and 2.63 and 1.97 Å, though they're said to move together. At the top of each path, at least one of them has under a third of the fastest one's pace, for the length of its move."]}, "run_times": {"this_calculation": ["The learned potential PET-MAD, relaxations and nudged elastic bands for an interstitial's hops (97 atoms, at least 32 paths, minima and saddles relaxed again with 289 atoms): 2.1 h on 16 vCPUs (AMD EPYC).", "The learned potential PET-OMat, relaxations and nudged elastic bands for an interstitial's hops (97 atoms, at least 32 paths, minima and saddles relaxed again with 289 atoms): 2.1 h on 16 vCPUs (AMD EPYC).", "Together these used 66 vCPU-hours."]}}